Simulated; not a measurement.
{"formula": "K3ScV2O8", "space_group": "P-3m1", "property": "Seebeck coefficient against doping and temperature", "of": {"carriers": "electrons"}, "method": {"name": "Boltzmann equation at a constant relaxation time, on HSE06's bands with spin–orbit coupling, as our own script fitted them to its levels and r²SCAN's", "program": "The DFT code and BoltzTraP2 26.3.1", "known_error": "In our only tests with gaps over 1 eV in r²SCAN, on three oxides and TiCoSb, whose gaps reach 2.2 eV, it fell short of all 14 measured coefficients, typically by a third."}, "notes": ["BoltzTraP2 interpolated the bands from 118 k-points that symmetry leaves distinct, and misses further points near the edges by about 3 meV.", "Each mass is that of one parabolic band with as many electrons and the same conductivity or Seebeck coefficient.", "The values without an axis are for grains of all orientations side by side.", "While one sign of carrier conducts, the coefficient depends on how the relaxation time changes with energy, and not on its length. The second set of values has scattering in proportion to the density of states, which in doped crystals missed measurements by more, nearly always falling short, and sometimes had the wrong sign.", "The highest power factor is sought among the dopings of 10¹⁷ to 10²¹ per cm³ that give the coefficient the carriers' own sign, and leave the Fermi level within 0.5 eV of the gap.", "Doping only moves the Fermi level in the static crystal's bands, which is crude at 10²¹ per cm³. Phonon drag and polarons are left out, and whether the crystal can be so doped or so heated isn't calculated.", "The remaining notes are on the crystal's structure and ground state.", "In a chromate or an alkali metal's vanadate, the gap in r²SCAN can be too wide, as four were by 15 to 23% in our tests."], "structure": {"cell": {"a": 5.755, "c": 7.422}, "sites": [["K", "1a", 0, 0, 0], ["K", "2d", "1/3", "2/3", 0.317], ["Sc", "1b", 0, 0, 0.5], ["V", "2d", "1/3", "2/3", 0.7502], ["O", "2d", "1/3", "2/3", 0.9718], ["O", "6i", 0.1704, 0.8296, 0.6681]], "relaxed_in": "r²SCAN", "starting_structure": "a measured one from the Crystallography Open Database"}, "values": {"net_doping_per_cm3": [1e+18, 1e+19, 1e+20, 1e+21], "seebeck_coefficient_microvolt_per_K": {"300 K": [-605, -408, -220, -77], "600 K": [-703, -505, -309, -132], "900 K": [-754, -555, -358, -170]}, "seebeck_coefficient_with_scattering_by_density_of_states_microvolt_per_K": {"300 K": [-522, -327, -152, -41], "600 K": [-632, -435, -242, -82], "900 K": [-691, -493, -297, -118]}, "seebeck_coefficient_by_axis_microvolt_per_K": {"a": {"300 K": [-609, -412, -225, -82], "600 K": [-710, -511, -316, -137], "900 K": [-759, -561, -363, -174]}, "c": {"300 K": [-580, -383, -192, -26], "600 K": [-653, -455, -258, -74], "900 K": [-700, -501, -304, -117]}}, "conductivity_over_relaxation_time_1e18_per_ohm_m_s": {"300 K": [0.018, 0.18, 1.8, 15], "600 K": [0.015, 0.15, 1.5, 13], "900 K": [0.013, 0.13, 1.3, 11]}, "conductivity_over_relaxation_time_by_axis_1e18_per_ohm_m_s": {"a": {"300 K": [0.023, 0.23, 2.2, 20], "600 K": [0.02, 0.2, 2.0, 18], "900 K": [0.018, 0.18, 1.7, 16]}, "c": {"300 K": [0.0086, 0.085, 0.8, 4.1], "600 K": [0.0054, 0.054, 0.51, 3.1], "900 K": [0.0036, 0.035, 0.34, 2.4]}}, "fermi_level_above_the_conduction_band_bottom_eV": {"300 K": [-0.11, -0.05, 0.02, 0.13], "600 K": [-0.29, -0.17, -0.05, 0.11], "900 K": [-0.49, -0.31, -0.13, 0.08]}, "conductivity_mass_in_electron_masses": {"300 K": [1.6, 1.6, 1.6, 1.9], "600 K": [1.8, 1.8, 1.9, 2.1], "900 K": [2.2, 2.2, 2.2, 2.5]}, "seebeck_mass_in_electron_masses": {"300 K": [2.4, 2.4, 2.5, 2.7], "600 K": [2.5, 2.5, 2.5, 2.6], "900 K": [2.5, 2.5, 2.5, 2.5]}, "highest_power_factor_over_relaxation_time_1e10_W_per_m_K2_s": {"300 K": 10, "600 K": 24, "900 K": 33}, "doping_at_that_power_factor_per_cm3": {"300 K": 4e+20, "600 K": 7e+20, "900 K": 1e+21}, "seebeck_coefficient_at_that_power_factor_microvolt_per_K": {"300 K": -130, "600 K": -159, "900 K": -173}, "gap_of_these_bands_eV": 4.7}, "ground_state": {"method": "r²SCAN", "program": "dft", "energy_above_hull_meV_per_atom": 0, "magnetic_order": "none"}, "notes_on_the_results": {"notes": ["The bands are r²SCAN's, corrected by a fit to HSE06's own levels at 38 k-points. Near the edges the fit misses a point that is left out of it by about 4 meV, on average.", "The bands have a gap of 4.70 eV, against a gap of 3.52 eV in r²SCAN with spin–orbit coupling.", "Within 0.3 eV of their bottom, the conduction bands have minima at Γ (one valley) and at Γ (one valley, 0.02 eV higher)."]}, "run_times": {"this_property": ["r²SCAN+SOC single point with band energies, 4 runs (14 atoms, 48 k-points): from 7 s (bands at 6 k-points) to 18 s (bands at 64 k-points) on 16 vCPUs (AMD EPYC), summing to 47 s.", "Gaussian-process model of a hybrid's correction to the bands, 3 runs: 1 to 2 s each on 4 vCPUs (AMD EPYC), summing to 5 s.", "HSE06+SOC single point with band energies, 2 runs (14 atoms, 18 k-points, light settings): 65 s (bands at 14 k-points) and 2.2 min (bands at 18 k-points) on 16 vCPUs (AMD EPYC).", "BoltzTraP2, band interpolation and Boltzmann transport (14 atoms, 11 bands, 118 irreducible k-points): 5 s on 4 vCPUs (AMD EPYC).", "BoltzTraP2, band interpolation and search for valleys (14 atoms, 11 bands, 118 irreducible k-points): 2 s on 4 vCPUs (AMD EPYC).", "Together these used 66 vCPU-minutes."]}}